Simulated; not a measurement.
{"formula": "MoO3", "space_group": "P6/mmm", "property": "electric field gradients and quadrupole couplings", "method": {"name": "r²SCAN", "program": "dft", "known_error": "In our tests on 74 crystals, 83 quadrupole couplings of various elements lay typically 10% from the measured ones, and within 25% four times in five, though small ones can be far off."}, "notes": ["The gradients are for atoms at rest. Vzz is the tensor's principal value of largest size. A coupling is the size of eQVzz/h, for the isotope's tabulated quadrupole moment Q (Stone, IAEA, INDC(NDS)-0833, 2021). A site's number counts its element's sites in the structure's order."], "caution": "Some of these results are doubtful; see the notes after them.", "values": {"sites": {"Mo": {"Vzz_1e21_V_per_m2": -4.2, "asymmetry": 0.83, "isotope": "95Mo", "quadrupole_coupling_size_MHz": 2.23, "highest_NQR_line_MHz": 0.608}, "O1": {"Vzz_1e21_V_per_m2": 2.53, "asymmetry": 0.28, "Vzz_axis": "along c (towards a neighbouring Mo)", "isotope": "17O", "quadrupole_coupling_size_MHz": 1.57, "highest_NQR_line_MHz": 0.463}, "O2": {"Vzz_1e21_V_per_m2": 2.11, "asymmetry": 0.65, "Vzz_axis": "at right angles to c", "isotope": "17O", "quadrupole_coupling_size_MHz": 1.3, "highest_NQR_line_MHz": 0.366}}}, "structure": {"cell": {"a": 7.375, "c": 3.79}, "sites": [["Mo", "3f", 0.5, 0, 0], ["O", "3g", 0.5, 0, 0.5], ["O", "6l", 0.2149, 0.4298, 0]], "relaxed_in": "r²SCAN", "starting_structure": "a calculated one from the Alexandria database"}, "ground_state": {"method": "r²SCAN", "program": "dft", "energy_above_hull_meV_per_atom": 111, "magnetic_order": "none"}, "notes_on_the_results": {"notes": ["By Löwdin's projections, O1's p orbital along the axis of Vzz holds 1.57 electrons, and the two across it 1.61 each on average; O2's p orbital along the axis of Vzz holds 1.57 electrons, and the two across it 1.60 each on average. These counts move charge from anions to cations, so they compare only between sites with like neighbours, and to about 0.03 electron. In our tests an imbalance of under 0.2 electron followed the gradient poorly.", "Where the asymmetry is near 1, Vzz's sign and axis say little.", "The remaining notes are on the crystal's structure and ground state.", "The crystal lies 111 meV per atom above another structure of this formula, one from the Materials Project in space group P2_1/c.", "Another structure of this formula, a measured one (COD 9014987) in space group Pnma, lies 83 meV per atom below the crystal.", "In r²SCAN, a gap as narrow as this crystal's is often half the real one, or less."]}, "run_times": {"this_property": ["r²SCAN single point with electric field gradients (12 atoms, 250 k-points): 8 s on 4 vCPUs (AMD EPYC).", "r²SCAN single point (12 atoms, 250 k-points): 12 s on 4 vCPUs (Intel Xeon).", "Together these used 80 vCPU-seconds."]}}